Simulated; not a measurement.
{"formula": "Ca2FePdO6", "space_group": "C2/m", "property": "plasma frequency and Fermi velocity", "method": {"name": "r²SCAN+U (U = 2.5 eV on Fe)", "program": "The DFT code and BoltzTraP2 26.3.1", "known_error": "In our tests on 28 metals, its plasma frequencies missed the measured ones by 13% in the median and were mostly too high, most of all in the magnets Fe and FeSn, at 1.7 and 2.6 times the measured."}, "notes": ["BoltzTraP2 interpolated the bands from 436 irreducible k-points. The sums over the Fermi surface are at 300 K, without spin–orbit coupling, averaged over magnetic domains. The plasma frequency is Drude's, unscreened. All electrons are taken to have one mean free path λ, which isn't calculated. Correlations that make electrons heavier are left out.", "These figures depend on the U, and this method can leave a real Mott insulator metallic.", "These are the figures of the magnetic order that is given, and can change much with that order.", "The remaining notes are on the crystal's structure and ground state.", "r²SCAN+U can choose the wrong magnetic order, or give one to a crystal that really has none."], "caution": "The crystal's structure or ground state is in some doubt; see the notes after the results.", "structure": {"cell": {"a": 9.361, "b": 5.372, "c": 5.467, "beta": 125.19}, "sites": [["Ca", "4i", 0.2508, 0, 0.7645], ["Fe", "2a", 0, 0, 0], ["Pd", "2d", 0, 0.5, 0.5], ["O", "4i", 0.247, 0, 0.3417], ["O", "8j", 0.0557, 0.2478, 0.8105]], "relaxed_in": "r²SCAN+U (U = 2.5 eV on Fe)", "starting_structure": "a calculated one from the Alexandria database"}, "values": {"plasma_frequency_eV": 1.33, "rms_fermi_velocity_1e5_m_per_s": 1.37, "resistivity_times_mean_free_path_1e-16_ohm_m2": 43.7, "lowest_plasma_frequency_eV": 1.17, "highest_plasma_frequency_eV": 1.54, "resistivity_times_mean_free_path_along_best_axis_1e-16_ohm_m2": 35.0, "resistivity_times_mean_free_path_along_worst_axis_1e-16_ohm_m2": 54.5}, "ground_state": {"method": "r²SCAN+U", "program": "dft", "energy_above_hull_meV_per_atom": 63, "magnetic_order": "antiferromagnetic", "kind_of_order_is_decided_in_this_method": false}, "notes_on_the_results": {"notes": ["The plasma frequency is 1.54 eV at 10° from the normal to the ab plane, 1.24 at 10° from a and 1.17 along b, with a root mean square of 1.33. On their own k-mesh, these sums have 0.40 states per eV and atom at the Fermi level.", "The resistivity times λ is 35.0 × 10⁻¹⁶ Ω m² at 7° from the normal to the ab plane, 45.9 at 7° from a and 54.5 along b, with a harmonic mean of 43.7.", "The remaining notes are on the crystal's structure and ground state.", "The crystal's relaxation began in space group R-3 with 10 atoms in the primitive cell, and didn't keep that symmetry.", "Another structure of this formula, one from Alexandria in space group P2_1/c, lies 20 meV per atom below the crystal.", "The magnetic order is undecided, since the states that were compared may fill their orbitals differently.", "Against the structure on which the magnetic orders were first compared, the lowest one's relaxation strains the crystal by up to 2.7% and shifts atoms by up to 0.34 Å.", "The crystal comes out as a metal with its U, which suits insulators: a U favours moments, and an order of charges or orbitals that would open a gap can be missed."]}, "run_times": {"this_property": ["r²SCAN+U single point with band energies, 3 runs (20 atoms, 500 k-points, spin-polarised): from 76 s (bands at 181 k-points) to 94 s (bands at 320 k-points) on 16 vCPUs (AMD EPYC), summing to 4.4 min.", "BoltzTraP2, band interpolation and Boltzmann transport, 2 runs (20 atoms, 12 bands): 4 s (181 irreducible k-points) and 4 s (436 irreducible k-points) on 4 vCPUs (Intel Xeon).", "Together these used 71 vCPU-minutes."]}}